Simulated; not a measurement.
{"formula": "SrWF5", "space_group": "C2/c", "property": "electric field gradients and quadrupole couplings", "method": {"name": "r²SCAN+U (U = 3 eV on W)", "program": "dft", "known_error": "In our tests on 74 crystals, none a known magnet or with a U, 83 quadrupole couplings lay typically 10% from the measured ones, but small ones can be far off, and in four salts with nearly degenerate d orbitals Fe's Mössbauer splittings were mostly 1.6 to 3 times too large."}, "notes": ["The gradients are for atoms at rest. Vzz is the tensor's principal value of largest size. A coupling is the size of eQVzz/h, for the isotope's tabulated quadrupole moment Q (Stone, IAEA, INDC(NDS)-0833, 2021). A site's number counts its element's sites in the structure's order.", "Spin–orbit coupling is left out, which can move the gradients at and beside W. In our tests it moved some heavy elements' by next to nothing, and Bi's in Bi₂Se₃ by over half.", "We haven't compared a gradient at W with measurement, so the known error doesn't cover it.", "The gradients are those of the magnetic state, whose order, uneven filling of the orbitals or slight distortion can give a site a gradient or an asymmetry that the structure's symmetry forbids. Where it makes a site's atoms differ, the largest is given. An NQR line leaves out the hyperfine field of that order, which would split it.", "The remaining notes are on the crystal's structure and ground state.", "The gap in r²SCAN+U may be too narrow, but a U on Mo or W can also open a gap in a crystal that is really a metal.", "The magnetic orders were compared without spin–orbit coupling, which is strong on W, and can change which is lowest.", "r²SCAN+U can choose the wrong magnetic order, or give one to a crystal that really has none."], "caution": "Some of these results are doubtful; see the notes after them.", "values": {"sites": {"Sr": {"Vzz_1e21_V_per_m2": -4.53, "asymmetry": 0.74, "Vzz_axis": "towards a neighbouring F", "isotope": "87Sr", "quadrupole_coupling_size_MHz": 33.4, "highest_NQR_line_MHz": 5.31}, "W": {"Vzz_1e21_V_per_m2": -22.7, "asymmetry": 0.99}, "F1": {"Vzz_1e21_V_per_m2": 10.8, "asymmetry": 0.51}, "F2": {"Vzz_1e21_V_per_m2": 7.84, "asymmetry": 0.41}, "F3": {"Vzz_1e21_V_per_m2": 8.77, "asymmetry": 0.03}}}, "structure": {"cell": {"a": 9.651, "b": 7.013, "c": 8.029, "beta": 114.4}, "sites": [["Sr", "4e", 0, 0.4621, 0.25], ["W", "4a", 0, 0, 0], ["F", "4e", 0, 0.0935, 0.25], ["F", "8f", 0.0074, 0.295, 0.9741], ["F", "8f", 0.2318, 0.0222, 0.6186]], "relaxed_in": "r²SCAN+U (U = 3 eV on W)", "starting_structure": "a calculated one from the Alexandria database"}, "ground_state": {"method": "r²SCAN+U", "program": "dft", "energy_above_hull_meV_per_atom": 48, "magnetic_order": "antiferromagnetic"}, "notes_on_the_results": {"notes": ["Where the asymmetry is near 1, Vzz's sign and axis say little.", "The remaining notes are on the crystal's structure and ground state.", "The lowest calculated mixture of competing phases rests on the fitted energy of W, with which that metal's compounds are usually off by 0.1 eV for each of its atoms, and seldom by over 0.3. Alloys and other metal-rich compounds of W are left out in r²SCAN+U, and one of them might lower the mixture."]}, "run_times": {"this_property": ["r²SCAN+U single point with electric field gradients (14 atoms, 192 k-points, spin-polarised): 32 s on 16 vCPUs (AMD EPYC)."]}}